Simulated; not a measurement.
{"material": "amorphous SiO₂/largely crystalline HfO₂ with an oxide layer of 75% Al and 25% W", "family": "dipole layers between amorphous silica and largely crystalline hafnia", "design": {"dopant": "W", "codopant": "Al", "share": 75}, "added_cations_1e14_per_cm2": {"Al": 5.44, "W": 1.81}, "method": "Learned potentials made this structure. NEP89 quenched the two films, and PET-MAD relaxed them, and then, with every mass set to 25 u, melted the middle of the stack at 5000 K, held it at 3200 K for 4.5 ps, cooled it to 1400 K in 9 ps and then to 100 K, and relaxed it. r²SCAN at 500 eV (PAW, Γ point, dipole correction) then relaxed it for up to 12 steps, towards 0.12 eV/Å. Atoms tagged 0 stayed where the potentials put them, and those tagged 2 moved as one body. The undoped stacks' and crystalline oxides' values were calculated beforehand in the DFT code, with the same PAW files. A threshold shift is the vacuum step of a blank, which is the same stack with a layer of HfO₂, less this stack's.", "check_against_measurements": "This method missed its check: for six elements, differences between mean shifts were 0.32 V off, where 0.25 was allowed and predicting no change gives 0.44. That supports a large change's direction, and not its size. The other quantities are unchecked. Measured with Al alone, in other stacks: +40 mV for each 10¹⁴/cm² (Suarez-Segovia et al., IEEE Electron Device Letters), and +0.12 V for 0.56 nm of its oxide (Zheng et al., IEEE Transactions on Electron Devices, 2022). No measured shift was compared for W.", "limits": "There is no silicon channel, gate metal or fixed charge, and the layer was put at the interface by hand. The potentials have no explicit long-range electrostatics. PET-MAD's energies favour large dipoles more than r²SCAN's do, so it probably exaggerates differences between layers. The slab's free faces can set its gap. The melt's height is fixed by an assumed volume for each oxide, which the added thickness mostly repeats.", "note": "This is one small glass. Its step scatters from glass to glass by 0.6 to 1.2 V, depending on the layer, so only the mean of many is a prediction. A state's shares are as the DFT code divides it among the atoms, and another division would give other shares.", "zero_of_the_shifts": "The blank only adds HfO₂ to HfO₂, which should shift nothing, yet its vacuum step lies 0.26 ± 0.05 V from that of the stack with no layer, for an unknown cause. So the zero of these shifts is unsure by about that much, and those from the blank were mostly more negative than the measured ones.", "threshold_shift_of_all_cells_V": {"mean": 0.065, "standard_error": 0.077, "cells": 125, "mean_from_the_stack_with_no_layer": 0.329}, "r2SCAN": {"vacuum_step_hafnia_less_silica_eV": -0.01, "slab_gap_eV": 3.448, "highest_filled_state_shares": {"Si": 0.0, "O": 0.94, "Hf": 0.01, "Al": 0.05, "W": 0.0}, "lowest_empty_state_shares": {"Si": 0.0, "O": 0.39, "Hf": 0.06, "Al": 0.01, "W": 0.54}, "threshold_shift_V": -1.394, "largest_force_left_eV_per_angstrom": 0.112, "dopants": {"Al": {"effective_coordination_number": 4.24, "oxygen_bond_angstrom": 1.794, "share_of_its_oxygens_on_Si": 0.11, "share_of_its_oxygens_on_Hf": 0.63}, "W": {"effective_coordination_number": 4.29, "oxygen_bond_angstrom": 1.824, "share_of_its_oxygens_on_Si": 0.0, "share_of_its_oxygens_on_Hf": 0.56}}, "Si_O_Si_bridges": 48, "oxygens_on_one_Si": 0, "O_O_bonds": 0}, "structure_from_the_learned_potentials": {"cell_angstrom": [10.5, 10.5, 29.0], "elements": "Si O Si O O Si Si O Si O O O O Si O Si O O O O Si O Si O O Si Si Si O O O O Si O O Si O O O Si O O O Si O Si O O O O O O O Si Si O O O O O O O Si Si Si O Si O O Si O O O Hf O O O Hf Hf O Hf O O O O O O O O O O Hf O O O Hf O O O Hf O O O O O Hf O O O Hf O Hf O Hf Hf O Hf O O O O O Hf Hf O Hf Hf O O O Hf O Hf Hf O O Hf O O O Hf O Hf Hf O O Al Al Al O O O W O Al O O O O W O Al Al O O O O", "tags": "00001100011011111111101000011110101011010100110101001100111000000000110012211121221212212221111111212211222122122122121112221111221221122122211111111111111111111111111", "positions_angstrom": [[4.75, 7.036, 8.638], [2.42, 5.132, 5.892], [0.911, 1.338, 6.157], [9.968, 1.146, 5.388], [8.295, 0.582, 11.976], [7.323, 5.621, 9.295], [4.015, 5.354, 6.27], [6.361, 6.863, 8.848], [9.177, 10.267, 5.821], [10.26, 8.044, 9.91], [5.619, 0.667, 11.85], [8.077, 5.046, 7.991], [2.991, 0.3, 16.208], [4.233, 0.664, 11.013], [6.312, 4.663, 10.148], [0.165, 8.148, 11.499], [3.056, 4.416, 10.318], [9.696, 7.077, 12.314], [4.521, 0.829, 9.42], [2.153, 8.807, 9.279], [1.741, 4.68, 9.395], [4.184, 5.686, 7.879], [2.944, 8.407, 10.641], [8.884, 2.545, 8.103], [4.571, 6.675, 5.482], [6.017, 2.934, 6.245], [1.333, 4.062, 6.486], [7.009, 1.332, 11.382], [1.763, 7.76, 11.599], [7.335, 5.371, 12.507], [3.523, 9.757, 11.287], [9.097, 10.41, 7.461], [0.46, 3.481, 11.849], [2.568, 8.235, 5.501], [3.379, 1.984, 11.466], [8.727, 3.839, 7.13], [10.461, 9.687, 11.965], [7.046, 1.23, 9.747], [7.56, 3.459, 6.04], [8.818, 5.765, 11.924], [10.188, 4.301, 6.493], [7.078, 2.87, 11.854], [1.618, 2.688, 5.651], [0.97, 7.788, 8.854], [1.419, 6.224, 9.065], [9.826, 0.59, 11.48], [4.386, 8.223, 7.578], [9.761, 4.425, 12.568], [6.209, 0.022, 7.497], [9.869, 0.734, 9.878], [0.701, 8.116, 7.319], [10.209, 9.089, 5.301], [0.553, 4.012, 10.337], [3.39, 3.588, 11.666], [6.171, 10.5, 5.867], [0.667, 1.459, 7.757], [8.582, 5.859, 10.329], [4.79, 4.149, 12.259], [4.098, 7.369, 10.11], [5.818, 1.536, 5.406], [7.659, 10.104, 5.291], [1.819, 3.884, 8.007], [4.148, 8.184, 5.955], [5.887, 1.155, 8.607], [1.2, 8.951, 6.015], [4.926, 4.071, 5.853], [9.696, 1.158, 8.347], [5.078, 9.391, 5.366], [1.953, 3.786, 12.625], [6.338, 4.288, 11.734], [1.77, 10.483, 6.027], [5.759, 2.565, 7.816], [1.528, 7.768, 20.024], [4.323, 2.515, 23.284], [0.323, 9.519, 21.696], [4.544, 4.294, 18.768], [1.176, 5.642, 14.727], [5.297, 9.54, 19.637], [6.989, 7.765, 22.182], [9.491, 7.693, 19.54], [4.326, 6.014, 23.283], [3.18, 0.766, 23.706], [8.678, 7.129, 16.779], [5.622, 7.764, 23.654], [5.016, 8.966, 15.169], [0.325, 6.017, 21.696], [5.574, 9.518, 21.698], [6.084, 1.324, 15.665], [0.37, 4.265, 23.651], [8.099, 2.515, 21.893], [8.102, 6.016, 21.891], [0.024, 6.601, 15.966], [6.642, 4.202, 20.147], [1.49, 0.777, 20.039], [6.307, 9.467, 17.828], [4.58, 3.899, 16.715], [6.233, 6.601, 15.266], [3.819, 9.586, 18.193], [8.43, 4.266, 23.704], [0.195, 5.966, 19.59], [5.571, 2.517, 21.697], [3.182, 7.766, 23.705], [6.829, 2.116, 18.077], [3.881, 6.655, 13.812], [0.32, 2.514, 21.693], [9.575, 2.514, 23.281], [3.179, 4.266, 23.709], [6.552, 4.099, 16.295], [5.621, 4.264, 23.653], [9.578, 9.515, 23.284], [6.796, 0.607, 20.018], [9.574, 6.014, 23.281], [0.373, 0.767, 23.653], [5.592, 5.87, 19.526], [1.738, 4.266, 22.18], [2.852, 9.516, 21.894], [5.044, 10.459, 16.445], [5.574, 6.015, 21.696], [1.034, 6.439, 17.755], [6.703, 7.871, 20.053], [9.629, 4.368, 19.089], [8.432, 0.768, 23.708], [4.325, 9.516, 23.283], [6.988, 0.766, 22.183], [8.847, 9.832, 18.292], [10.464, 9.675, 19.567], [7.87, 8.061, 18.332], [6.754, 6.242, 17.972], [2.849, 2.516, 21.895], [2.852, 6.015, 21.894], [2.689, 0.814, 18.365], [5.622, 0.767, 23.655], [1.738, 0.765, 22.179], [2.6, 7.849, 18.258], [0.096, 1.934, 12.051], [8.1, 9.516, 21.9], [1.74, 7.766, 22.18], [1.297, 9.559, 18.05], [8.431, 7.763, 23.708], [0.372, 7.767, 23.652], [6.988, 4.266, 22.18], [1.488, 4.325, 20.09], [5.5, 2.481, 19.495], [0.209, 2.764, 19.54], [9.499, 1.144, 19.738], [4.228, 7.434, 19.368], [9.345, 3.86, 14.437], [0.029, 1.906, 16.319], [1.86, 4.09, 14.605], [8.221, 2.656, 14.631], [4.213, 0.857, 19.856], [0.392, 3.161, 15.042], [1.702, 9.631, 15.34], [8.951, 5.302, 15.306], [7.393, 2.409, 16.164], [2.281, 9.678, 13.75], [1.109, 2.161, 17.761], [0.308, 8.382, 15.26], [0.487, 0.476, 15.46], [4.51, 7.17, 15.309], [3.353, 3.592, 15.227], [7.433, 5.757, 16.302], [8.129, 0.98, 18.598], [4.214, 2.06, 17.668], [8.942, 1.838, 17.056], [4.062, 5.949, 16.682], [2.769, 8.087, 16.151]]}, "structure_after_r2SCAN": {"cell_angstrom": [10.5, 10.5, 29.0], "elements": "Si O Si O O Si Si O Si O O O O Si O Si O O O O Si O Si O O Si Si Si O O O O Si O O Si O O O Si O O O Si O Si O O O O O O O Si Si O O O O O O O Si Si Si O Si O O Si O O O Hf O O O Hf Hf O Hf O O O O O O O O O O Hf O O O Hf O O O Hf O O O O O Hf O O O Hf O Hf O Hf Hf O Hf O O O O O Hf Hf O Hf Hf O O O Hf O Hf Hf O O Hf O O O Hf O Hf Hf O O Al Al Al O O O W O Al O O O O W O Al Al O O O O", "tags": "00001100011011111111101000011110101011010100110101001100111000000000110012211121221212212221111111212211222122122122121112221111221221122122211111111111111111111111111", "positions_angstrom": [[4.75, 7.036, 8.638], [2.42, 5.132, 5.892], [0.911, 1.338, 6.157], [9.968, 1.146, 5.388], [8.289, 0.62, 11.973], [7.326, 5.632, 9.285], [4.015, 5.354, 6.27], [6.361, 6.863, 8.848], [9.177, 10.267, 5.821], [10.266, 8.089, 9.897], [5.61, 0.704, 11.847], [8.077, 5.046, 7.991], [3.043, 0.754, 15.972], [4.226, 0.69, 11.011], [6.325, 4.669, 10.127], [0.159, 8.217, 11.49], [3.065, 4.435, 10.276], [9.642, 7.185, 12.285], [4.519, 0.847, 9.414], [2.167, 8.793, 9.267], [1.738, 4.689, 9.383], [4.184, 5.686, 7.879], [2.952, 8.409, 10.642], [8.884, 2.545, 8.103], [4.571, 6.675, 5.482], [6.017, 2.934, 6.245], [1.333, 4.062, 6.486], [7.002, 1.361, 11.376], [1.748, 7.805, 11.595], [7.326, 5.437, 12.458], [3.555, 9.76, 11.244], [9.097, 10.41, 7.461], [0.447, 3.547, 11.818], [2.568, 8.235, 5.501], [3.375, 2.021, 11.44], [8.727, 3.839, 7.13], [10.473, 9.756, 11.945], [7.046, 1.228, 9.741], [7.56, 3.459, 6.04], [8.8, 5.86, 11.882], [10.188, 4.301, 6.493], [7.072, 2.903, 11.816], [1.618, 2.688, 5.651], [0.97, 7.788, 8.854], [1.405, 6.227, 9.048], [9.82, 0.651, 11.484], [4.386, 8.223, 7.578], [9.785, 4.56, 12.484], [6.209, 0.022, 7.497], [9.863, 0.762, 9.878], [0.701, 8.116, 7.319], [10.209, 9.089, 5.301], [0.538, 4.028, 10.292], [3.389, 3.622, 11.638], [6.171, 10.5, 5.867], [0.667, 1.459, 7.757], [8.583, 5.931, 10.289], [4.786, 4.197, 12.219], [4.093, 7.356, 10.103], [5.818, 1.536, 5.406], [7.659, 10.104, 5.291], [1.819, 3.884, 8.007], [4.148, 8.184, 5.955], [5.887, 1.155, 8.607], [1.2, 8.951, 6.015], [4.926, 4.071, 5.853], [9.696, 1.158, 8.347], [5.078, 9.391, 5.366], [1.945, 3.879, 12.554], [6.341, 4.322, 11.72], [1.77, 10.483, 6.027], [5.759, 2.565, 7.816], [1.622, 8.221, 19.75], [4.407, 2.981, 23.026], [0.406, 9.985, 21.438], [4.627, 4.798, 18.518], [1.183, 5.98, 14.478], [5.387, 9.994, 19.385], [7.073, 8.231, 21.924], [9.578, 8.133, 19.238], [4.409, 6.48, 23.025], [3.264, 1.232, 23.448], [8.732, 7.652, 16.425], [5.706, 8.23, 23.396], [5.122, 9.423, 14.892], [0.409, 6.483, 21.438], [5.657, 9.984, 21.44], [6.084, 1.795, 15.436], [0.454, 4.731, 23.393], [8.183, 2.981, 21.635], [8.185, 6.482, 21.633], [0.077, 7.025, 15.702], [6.724, 4.659, 19.878], [1.569, 1.219, 19.789], [6.39, 9.928, 17.566], [4.632, 4.38, 16.485], [6.302, 7.022, 14.96], [3.902, 10.043, 17.951], [8.513, 4.732, 23.446], [0.295, 6.42, 19.334], [5.654, 2.983, 21.439], [3.265, 8.232, 23.447], [6.859, 2.544, 17.83], [3.972, 7.166, 13.483], [0.404, 2.98, 21.435], [9.658, 2.98, 23.023], [3.262, 4.732, 23.451], [6.598, 4.555, 16.063], [5.704, 4.73, 23.395], [9.661, 9.98, 23.026], [6.882, 1.062, 19.768], [9.658, 6.48, 23.023], [0.457, 1.232, 23.395], [5.71, 6.345, 19.283], [1.822, 4.732, 21.922], [2.935, 9.982, 21.636], [5.099, 10.893, 16.201], [5.657, 6.481, 21.438], [1.108, 6.9, 17.466], [6.798, 8.329, 19.777], [9.708, 4.842, 18.827], [8.515, 1.233, 23.45], [4.409, 9.982, 23.025], [7.072, 1.232, 21.925], [8.931, 10.302, 18.062], [10.556, 10.127, 19.318], [7.968, 8.528, 18.045], [6.856, 6.706, 17.698], [2.932, 2.982, 21.637], [2.936, 6.48, 21.636], [2.77, 1.268, 18.134], [5.705, 1.233, 23.397], [1.821, 1.231, 21.921], [2.69, 8.299, 17.985], [0.071, 2.011, 12.031], [8.184, 9.982, 21.642], [1.823, 8.232, 21.922], [1.375, 9.994, 17.789], [8.514, 8.229, 23.45], [0.456, 8.233, 23.394], [7.071, 4.732, 21.922], [1.566, 4.78, 19.822], [5.546, 2.96, 19.25], [0.263, 3.226, 19.307], [9.572, 1.601, 19.522], [4.318, 7.876, 19.086], [9.385, 4.183, 14.352], [0.07, 2.268, 16.174], [1.872, 4.431, 14.456], [8.239, 3.002, 14.463], [4.302, 1.306, 19.613], [0.429, 3.496, 14.904], [1.773, 10.082, 15.09], [9.002, 5.672, 15.125], [7.406, 2.843, 16.0], [2.321, 10.3, 13.498], [1.173, 2.588, 17.547], [0.472, 8.742, 14.89], [0.472, 0.823, 15.324], [4.597, 7.639, 15.003], [3.398, 4.01, 15.022], [7.488, 6.215, 16.045], [8.185, 1.434, 18.398], [4.24, 2.565, 17.457], [8.989, 2.298, 16.889], [4.117, 6.424, 16.375], [2.883, 8.574, 15.871]]}, "run_times": ["melt and quench of 2 cells with the learned potential PET-MAD, 64 runs (167 atoms): 2,477 to 5,431 s each on 4 vCPUs (AMD EPYC, Intel Xeon).", "r²SCAN relaxation, 128 runs (167 atoms): 90 to 1,024 s each on 16 vCPUs (AMD EPYC, Intel Xeon).", "HSE06 single point, 4 runs (167 atoms): 403 to 511 s each on 16 vCPUs (AMD EPYC)."]}